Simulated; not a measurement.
{"formula": "CuV2S4", "space_group": "Fd-3m", "property": "relaxed structure and ground state", "method": {"name": "LDA", "program": "dft", "in_general": "The crystal is relaxed with density functional theory in a plane-wave PAW code, using LDA, the local density approximation, with spin. DFT starts from a learned potential's guess (PET-MAD or PET-OMat) where that lies near the starting structure, and from the starting structure too where the guess goes far. A few collinear magnetic orders are tried wherever a moment survives, and the relaxation keeps the starting symmetry unless such an order lowers it. All this is at 0 K, for perfectly ordered crystals, without zero-point energy, spin–orbit coupling, a Hubbard U or long-range dispersion forces.", "caveats": ["The ground state's runs didn't search the filling of the open d or f shell, so a state of lower energy, perhaps with a gap, may have been missed.", "Its PAW files were made for PBE, and in tests two programs' LDA formation energies typically differed by 0.01 eV per atom, and by 0.02 in oxides."]}, "structure": {"origin_choice": 2, "cell": {"a": 9.521}, "sites": [["Cu", "8a", 0.125, 0.125, 0.125], ["V", "16d", 0.5, 0.5, 0.5], ["S", "32e", 0.2546, 0.2546, 0.2546]], "relaxed_in": "LDA", "starting_structure": "a calculated one from the Materials Project", "before_relaxation": {"space_group": "Fd-3m", "origin_choice": 2, "cell": {"a": 9.872}, "sites": [["Cu", "8a", 0.125, 0.125, 0.125], ["V", "16d", 0.5, 0.5, 0.5], ["S", "32e", 0.2561, 0.2561, 0.2561]]}}, "values": {"volume_Å3_per_atom": 15.41, "density_g_per_cm3": 4.52, "formation_energy_eV_per_atom": -0.868, "band_gap_eV": 0.0, "magnetic_order": "antiferromagnetic", "net_spin_moment_μB_per_formula_unit": 0.0, "largest_atomic_spin_moment_μB": 0.31}, "notes_on_the_results": {"notes": ["Relaxed CuV₂S₄: space group Fd-3m, 14 atoms in the primitive cell, 15.41 Å³ per atom, 4.52 g/cm³", "Neighbours: Cu has 4 S at 2.14 Å [CuS₄ tetrahedron]. V has 6 S at 2.34 Å [VS₆ octahedron]. S has 1 Cu at 2.14 Å and 3 V at 2.34 Å. The shortest V–V distance is 3.37 Å and Cu–V 3.95 Å.", "Formation energy: −0.868 eV per atom, from fcc Cu (space group Fm-3m), bcc V (space group Im-3m) and orthorhombic S₈ (space group Fddd).", "Magnetism: undecided, since the lowest states are too close to rank with confidence. The results here are for one of them, which is antiferromagnetic, with no net moment. Spins are opposed in 2/3 of the V–V pairs at 3.37 Å. The spins form alternating (100) layers, 2.4 Å apart. The moments within atomic spheres, whose radii are about 0.4 of each atom's shortest bond and so grow with it, are V ±0.31 μB. DFT often gives a metal weak moments that the real one lacks, so these may not be real.", "This is the lowest state found from six collinear starts. On the structure relaxed from parallel spins, rougher runs with fewer k-points give the states these energies in meV per V, by the share of V–V pairs that are opposed: this order (2/3 at 3.37 Å and 2/3 at 5.83 Å), −0.6; parallel on V (0.4 μB on only 1/4 of the V), −0.4; no moments, 0. With the full k-points, and relaxed only where that promised a gain, this state lies 0.1 meV per V below the state whose large V spins are parallel. Relaxing this order promised next to no gain, so its structure is the one to which the parallel start relaxed.", "Band gap (LDA): none, so it is a metal. The density of states at the Fermi level, averaged over about 0.1 eV, is 0.56 per eV per atom."]}, "run_times": {"this_calculation": ["LDA single point, 6 runs (14 atoms): from 8 s (6×6×6 k-mesh, light settings) to 25 s (6×6×6 k-mesh, spin-polarised, light settings) on 4 vCPUs (Intel Xeon), summing to 86 s.", "LDA single point, 4 runs (spin-polarised): from 10 s (14 atoms, 432 k-points) to 26 s (28 atoms, 108 k-points, light settings) on 16 vCPUs, summing to 80 s.", "LDA relaxation (14 atoms, 6×6×6 k-mesh, 5 steps): 12 s on 4 vCPUs (Intel Xeon).", "LDA single point with band energies (14 atoms, 432 k-points, bands at 171 k-points, spin-polarised): 50 s on 16 vCPUs (Intel Xeon).", "Together these used 41 vCPU-minutes."]}}